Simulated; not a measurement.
{"formula": "CuAg4Au4", "space_group": "I4/mmm", "property": "Mössbauer parameters", "of": {"nucleus": "197Au"}, "method": {"name": "r²SCAN", "program": "dft", "known_error": "Those of linear gold(I) were 11 to 38% too small, and those of square-planar gold(III) up to 1.9 mm/s off, most of all where the measured one is near zero."}, "notes": ["Spin–orbit coupling is left out, which can move the gradients at and beside Au. In our tests it moved some heavy elements' by next to nothing, and Bi's in Bi₂Se₃ by over half."], "structure": {"cell": {"a": 8.65, "c": 4.039}, "sites": [["Cu", "2a", 0, 0, 0], ["Ag", "8i", 0.3309, 0, 0], ["Au", "8h", 0.3372, 0.3372, 0]], "relaxed_in": "r²SCAN", "starting_structure": "a calculated one from the Alexandria database"}, "values": {"sites": {"Au": {"isomer_shift_mm_per_s": null, "quadrupole_splitting_mm_per_s": 0.41, "Vzz_1e21_V_per_m2": 3.91, "asymmetry": 0.07, "Vzz_axis": "along c"}}}, "ground_state": {"method": "r²SCAN", "program": "dft", "energy_above_hull_meV_per_atom": 30, "magnetic_order": "none"}, "notes_on_the_results": {"notes": ["The parameters are for atoms at rest. Velocities are for the γ ray of 77.3 keV. The splitting has the sign of eQVzz, for the ground level's tabulated quadrupole moment Q of +547 mb (Stone, IAEA, INDC(NDS)-0833, 2021).", "At Au the isomer shift comes out as +0.79 mm/s.", "At Au, a coarser mesh of k-points changes the quadrupole splitting by 0.02 mm/s.", "By Löwdin's projections in the DFT code, Au's d orbitals hold 9.79 electrons, and dxy + dx²−y² − (dxz + dyz)/2 − dz² is −0.01, with z along the axis of Vzz. These counts move charge from anions to cations, so they compare only between sites with like neighbours, and to about 0.03 electron. A positive imbalance makes Vzz more positive, but uneven p orbitals, which aren't counted, often outweigh it.", "The isomer shift is against a source in Pt, from the density at the nucleus by a straight line that is fitted to the measured shifts of 12 sites. It misses those by nearly a fifth of their range, so the shift isn't given as a value."]}, "run_times": {"this_property": ["r²SCAN single point with electric field gradients (9 atoms, 2,560 k-points): 2.3 min on 4 vCPUs (Intel Xeon).", "r²SCAN single point with electric field gradients on a coarser k-mesh as a check (9 atoms, 1,296 k-points): 49 s on 4 vCPUs (Intel Xeon).", "r²SCAN single point (9 atoms, 648 k-points): 30 s on 4 vCPUs (AMD EPYC).", "Together these used 14 vCPU-minutes."]}}